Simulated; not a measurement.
{"formula": "Dy2OS2", "space_group": "P2_1/c", "property": "point defect", "of": {"defect": "O on S's site", "site": ["S", "4e", 0.1801, 0.6344, 0.5754]}, "method": {"name": "r²SCAN supercell at one k-point, searched from several starting structures in PBEsol, relaxed in VASP, given its energies by single points in our DFT code, corrected for its size, and set against HSE06's band edges", "program": "VASP 6.6.1 for the supercells' structures, with our DFT code for their energies, our DFT code for the band edges and the permittivity, and pydefect 0.10.1 for the correction", "known_error": "This sort of defect wasn't checked systematically, but donors' levels deeper than 0.1 eV were 0.4 eV from measured ones on average, and anion vacancies' 0.6 eV, and localised holes were up to 0.8 eV too deep; formation energies were 0.5 eV off for Schottky and Frenkel pairs, nearly all in halides, and a like calculation of neutral oxygen vacancies was 0.8 eV off. All those tests but the oxygen vacancies' had VASP's energies for the supercells, and not our DFT code's. The cells weren't relaxed again in our DFT code, which would usually change the energies only slightly. A capture's relaxation and emission peak are more sensitive to that."}, "notes": ["Aligned by the mean electrostatic potential, HSE06's valence-band top lies 0.41 eV below r²SCAN's, and its conduction-band bottom 0.18 eV above r²SCAN's, whose gap is 2.96 eV with the supercell's settings. The 4f electrons of Dy are held in the core, so any band edge, level or trapping that they would bring is left out. Unless it is said below, a deep level stays put while those edges move, so its depth changes by that edge's shift.", "O₂ is taken as no richer than at 1000 K and 1 bar, and all else is at 0 K.", "An electron that might trap itself beside it wasn't sought. Only the nearest neighbours are listed, so longer bonds may be left out. HSE06 often makes so wide a gap too narrow, by a few tenths of an eV or, in the widest, by over 2 eV, so levels may lie further from one edge or both than is given, and one just inside the true gap may be missed. The edges' error also passes into the formation energies of charged states, and of those with a shallow or localised carrier.", "The remaining notes are on the crystal's structure and ground state.", "Dy is calculated as trivalent, with its 4f electrons held in the core, so their moment and levels are left out. Its PAW file is pslibrary's, regenerated with an added f projector that was set by agreement with VASP.", "The gap in r²SCAN is usually too narrow, but the 4f levels that are left out, above all Pr's and Tb's, can really lie inside a wide gap, and make the real one narrower still."], "caution": "Some of these results are doubtful; see the notes after them.", "structure": {"cell": {"a": 8.256, "b": 6.879, "c": 6.849, "beta": 99.44}, "sites": [["Dy", "4e", 0.0763, 0.1434, 0.3218], ["Dy", "4e", 0.3613, 0.5539, 0.2497], ["O", "4e", 0.1166, 0.0871, 0.6498], ["S", "4e", 0.1801, 0.6344, 0.5754], ["S", "4e", 0.4236, 0.2229, 0.4697]], "relaxed_in": "r²SCAN", "starting_structure": "a measured one from the Crystallography Open Database"}, "values": {"host_band_gap_eV": 3.54, "stable_charges": [1, 0], "transition_levels": [{"charges": "+1/0", "above_valence_band_eV": 0.27, "below_conduction_band_eV": 3.28, "kind": "hole localised at the defect"}], "formation_energy_with_fermi_level_at_valence_band_top_eV": {"+1": 1.16, "0": 1.43}, "formation_energy_with_fermi_level_in_mid_gap_eV": 1.43, "growth_for_these_energies": {"favours_the_defect": "most", "chemical_potentials_from_elements_at_0_K_eV": {"O": -2.87, "S": 0.0}, "in_equilibrium_with": ["the phases into which the crystal would decompose, in its place", "solid Dy₂O₂S from the Materials Project", "solid Dy₂S₃ (structure by analogy)"]}, "unpaired_electrons": {"+1": 1, "0": 0}, "capture_of_a_carrier": {"charge_before": 1, "captures": "electron", "zero_phonon_line_eV": 3.28, "relaxation_energy_eV": 0.68, "mean_phonon_energy_meV": 29, "huang_rhys_factor": 23.6, "classical_barrier_to_nonradiative_capture_eV": 2.47, "emission_peak_if_radiative_eV": 2.6, "emission_width_at_300_K_eV": 0.46}}, "ground_state": {"method": "r²SCAN", "program": "our DFT code", "energy_above_hull_meV_per_atom": 9, "magnetic_order_without_4f_moments": "none"}, "notes_on_the_results": {"notes": ["Charges from +2 to −2 were calculated, in a supercell of 60 atoms whose images lie 9.7 Å apart. There, at one mean-value k-point, away from Γ, VASP relaxed 17 defect structures with PBEsol, and then, with r²SCAN, the best at each charge that the defect held. A relaxation stops, often at its first step in the second functional, once it is predicted to gain under 4 meV more in the first or 8 meV in the second, and that gain is counted. One that runs out of steps may have up to 50 meV left. The size correction (after Kumagai and Oba) uses a static permittivity of 15.8 to 16.8 by axis. Of two sites it is on the one that is lowest at a charge of 0, by 0.10 eV in PBEsol. Its other charges were started only there, and on another site its levels may differ.", "The formation energies and levels are from single points in our DFT code with r²SCAN, at the same k-point, on the structures that VASP relaxed: the perfect cell's and the defect's at charges of +2 and 0, and also as the trapped hole distorts it. The elements' energies are our DFT code's too, as the chemical potentials are. The structures, the spins, the orbitals that decide which states count and the relaxation that follows a capture are VASP's. So are r²SCAN's own gap and band edges above. Our DFT code holds the 4f electrons of Dy in the core too, with an f projector that was set by agreement with VASP.", "At the level (+1/0) the hole is localised on a pair of S that were 3.40 Å apart. Its energy is taken from the orbital that it empties, in the distorted cell with that orbital filled, since r²SCAN would spread it out, and moves with the valence-band top from r²SCAN to HSE06.", "At a charge of 0, it has 3 Dy at 2.21 to 2.25 Å and 3 O at 2.84 to 3.35 Å, where S had 5 Dy at 2.77 to 3.16 Å and 4 O at 3.21 to 3.34 Å (of which 2 Dy are now 3.77 to 3.86 Å away and 1 O is now 3.96 Å away), and lies 0.8 Å off the site. At a charge of +1 the defect has the localised hole. It is shared by two S, which close from 3.40 to 3.07 Å and hold 32% and 30% of its orbital.", "These energies put the crystal 9 meV per atom above its competing phases of other formulas, which is within the functional's error, so it is taken as level with them, which narrows the chemical potentials' range or fixes them.", "At a charge of +1 the defect can capture an electron from the conduction-band bottom, which frees 3.28 eV. The atoms then move, by 4.0 amu^½ Å in mass-weighted distance, and give 0.68 eV to phonons, so the emission peaks at 2.60 eV. Of that relaxation, 0.17 eV is the correction for the cell's size, mostly for the ions' polarisation beyond it. The motion and its forces are only those within the cell. By the forces that set off that motion, the phonons' mean energy is 29 meV, and so the Huang–Rhys factor is 24. That makes the band 0.33 eV wide at half its height in the cold, and 0.46 eV at 300 K. The two states' parabolas cross 2.5 eV up, which is the classical barrier to capture without light. Any error in HSE06's gap passes into these energies. Stiff modes rule the phonons' mean energy, so the Huang–Rhys factor is a lower bound. In our tests in GaN, this method's emission peaks were 0.15 to 0.9 eV too low.", "With the Fermi level at the valence-band top, the formation energy is 4.19 eV at a charge of +2. By these runs that charge is never stable, and in a larger cell the defect may not keep it."]}, "run_times": {"this_property": ["Our DFT code, r²SCAN single point (20 atoms, 30 k-points): 12 s on 4 vCPUs (AMD EPYC).", "Our DFT code, HSE06 single point with band energies (20 atoms, 30 k-points, bands at 1 k-point): 2.5 min on 16 vCPUs (AMD EPYC).", "Our DFT code, r²SCAN single point with band energies (20 atoms, 54 k-points, bands at 4 k-points): 19 s on 4 vCPUs (AMD EPYC).", "Our DFT code, r²SCAN DFPT Γ-point phonons, permittivity and Born charges with their ground state (20 atoms, 30 k-points, 288-point k-mesh for the field's response in a reduced basis): 11 min on 16 vCPUs (AMD EPYC).", "pydefect, finite-size charge corrections, 21 runs: 2 to 7 s each on 4 vCPUs (AMD EPYC), summing to 62 s.", "Our DFT code, r²SCAN single point, 4 runs (60 atoms, 1 k-point): from 11 s to 18 s (charged cell) on 16 vCPUs (Intel Xeon), summing to 61 s.", "Our DFT code, r²SCAN single point with band energies (20 atoms, 54 k-points, bands at 13 k-points): 17 s on 16 vCPUs (Intel Xeon).", "Its runs, timed or not, include those on the perfect crystal, and any on an element, but not those behind its hull of competing phases."]}}